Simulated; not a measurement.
{"formula": "Ag2SnTe2Se", "space_group": "Cmc2_1", "property": "spontaneous polarisation and its reversal", "method": {"name": "r²SCAN+rVV10, with a search for a non-polar structure from which the Berry phase could be followed, at 0 K", "program": "The DFT code, with our own scripts for that search", "known_error": "In our tests on eight crystals a second program repeated the reference's energy within about 4 meV per atom, but those references all had sound paths to their crystals, and lay less than 200 meV per atom above them."}, "notes": ["The reference was relaxed with its symmetry held, and is given with its own axes, origin and order of sites.", "The search went on to far references, which take a large shear, or a shift of over 1.2 Å for some atom or 0.56 Å as a root mean square.", "Of three far references that were found, DFT was given only the one that a learned potential, PET-OMat, chose after relaxing each itself. No value here is the potential's.", "The values leave out spin–orbit coupling.", "The remaining notes are on the crystal's structure and ground state.", "The ground state's two gaps alone don't show whether spin–orbit coupling has inverted the bands.", "r²SCAN+rVV10 puts Cu's and Ag's filled d levels too high, so such a compound's gap is typically 0.6 to 1.1 eV too narrow, and can close."], "caution": "Some of these results are doubtful; see the notes after them.", "values": {"spontaneous_polarisation_μC_per_cm2": null, "switching_barrier_upper_bound_meV_per_atom": null, "polar_well_depth_upper_bound_meV_per_atom": null, "ideal_switching_field_upper_bound_MV_per_cm": null, "reference_energy_above_the_crystal_meV_per_atom": 82.1, "reference_structure": {"space_group": "Cmcm", "cell": {"a": 13.182, "b": 9.164, "c": 5.755}, "sites": [["Ag", "8g", 0.1562, 0.158, 0.25], ["Sn", "4c", 0, 0.6544, 0.25], ["Te", "8g", 0.1697, 0.8486, 0.25], ["Se", "4c", 0, 0.3522, 0.25]]}}, "structure": {"cell": {"a": 13.449, "b": 7.629, "c": 7.246}, "sites": [["Ag", "8b", 0.1559, 0.1683, 0], ["Sn", "4a", 0, 0.3402, 0.494], ["Te", "8b", 0.1681, 0.1746, 0.379], ["Se", "4a", 0, 0.3385, 0.8631]], "relaxed_in": "r²SCAN+rVV10", "starting_structure": "a calculated one from the Alexandria database"}, "ground_state": {"method": "r²SCAN+rVV10", "program": "dft", "energy_above_hull_meV_per_atom": 58, "magnetic_order": "none"}, "notes_on_the_results": {"notes": ["No polarisation or barrier is given. The reference is a non-polar structure halfway to the reversed crystal, but it has no gap, or one under 0.15 eV, in r²SCAN+rVV10 (whose gaps are usually too narrow). Each atom is taken straight to a nearby place of its kind in the reversed copy, so routes on which a group turns far, and most on which layers slide, aren't tried.", "With no path to it, a reference this high says little of how firmly the crystal is polar, and no depth is given for the polar well.", "A far one, in space group I4/mmm, lies 30.4 meV per atom below the crystal. It gives no polarisation, since it has no gap, or one under 0.15 eV, in r²SCAN+rVV10 (whose gaps are usually too narrow).", "A far reference lies below the crystal, so the crystal is at best metastable."]}, "run_times": {"this_property": ["r²SCAN+rVV10 relaxation, 5 runs (12 atoms): from 18 s (288 k-points, 4 steps) to 37 s (72 k-points, 20 steps) on 16 vCPUs (AMD EPYC), summing to 2.0 min.", "r²SCAN+rVV10 single point, 2 runs (12 atoms): 11 s (252 k-points) and 12 s (288 k-points) on 16 vCPUs (AMD EPYC).", "The learned potential PET-OMat, screening of polarisation-switching paths (12 atoms, 3 paths): 14 s on 4 vCPUs (AMD EPYC).", "Together these used 40 vCPU-minutes."]}}